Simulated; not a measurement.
{"formula": "BiScO3", "space_group": "R3c", "property": "point defect", "of": {"defect": "Pb on Bi's site"}, "method": {"name": "r²SCAN supercell at one k-point, searched from several starting structures in PBEsol, corrected for its size, and set against HSE06's band edges", "program": "VASP 6.6.1, with our DFT code for the band edges and the permittivity, and pydefect 0.10.1 for the correction", "known_error": "Twenty-four acceptors' levels were 0.26 eV from measured ones on average, and mostly too deep; formation energies were 0.5 eV off for Schottky and Frenkel pairs, nearly all in halides, and a like calculation of neutral oxygen vacancies was 0.8 eV off."}, "notes": ["Charges from +1 to −1 were calculated, in a supercell of 60 atoms whose images lie 10.0 Å apart. There, at one mean-value k-point, away from Γ, VASP relaxed nine defect structures with PBEsol, and then, with r²SCAN, the best at each charge that the defect held. A relaxation stops, often at its first step in the second functional, once it is predicted to gain under 4 meV more in the first or 8 meV in the second, and that gain is counted. One that runs out of steps may have up to 50 meV left. The size correction (after Kumagai and Oba) uses a static permittivity of 26 to 40 by axis.", "Spin–orbit coupling is left out, and could move a level in the 6p shell of Pb by half an eV or more, though hardly one in its 6s shell.", "Only the nearest neighbours are listed, so longer bonds may be left out. In such a compound of Bi, HSE06's gap may be too wide as well as too narrow, and the levels' depths err with it. The edges' error also passes into the formation energies of charged states, and of those with a shallow or localised carrier.", "The remaining notes are on the crystal's structure and ground state.", "With spin–orbit coupling a gap in r²SCAN is usually too narrow, so it needn't be nearer the real one than the gap without."], "caution": "Some of these results are doubtful; see the notes after them.", "values": {"host_band_gap_eV": 4.29, "stable_charges": [1, -1], "transition_levels": [{"charges": "+1/-1", "above_valence_band_eV": 1.22, "below_conduction_band_eV": 3.07}], "formation_energy_with_fermi_level_at_valence_band_top_eV": {"+1": -0.38, "0": 1.04, "-1": 2.06}, "formation_energy_with_fermi_level_in_mid_gap_eV": -0.09, "growth_for_these_energies": {"favours_the_defect": "most", "chemical_potentials_from_elements_at_0_K_eV": {"Pb": -1.4, "Bi": -1.56}, "in_equilibrium_with": ["the phases into which the crystal would decompose, in its place", "O₂ gas at 1000 K and 1 bar", "solid Bi₂O₃ from the Materials Project", "solid PbO from the Materials Project"]}, "capture_of_a_carrier": {"charge_before": 0, "captures": "electron", "zero_phonon_line_eV": 3.27, "relaxation_energy_eV": 0.87, "mean_phonon_energy_meV": 52, "huang_rhys_factor": 16.7, "classical_barrier_to_nonradiative_capture_eV": 1.64, "emission_peak_if_radiative_eV": 2.4, "emission_width_at_300_K_eV": 0.58}}, "structure": {"cell": {"a": 5.756, "c": 14.423}, "sites": [["Bi", "6a", 0, 0, 0], ["Sc", "6a", 0, 0, 0.2148], ["O", "18b", 0.1013, 0.359, 0.2772]], "relaxed_in": "r²SCAN", "starting_structure": "a calculated one from the Materials Project"}, "ground_state": {"method": "r²SCAN", "program": "our DFT code", "energy_above_hull_meV_per_atom": 27, "magnetic_order": "none"}, "notes_on_the_results": {"notes": ["Aligned by the mean electrostatic potential, HSE06's valence-band top lies 0.51 eV below r²SCAN's, and its conduction-band bottom 0.20 eV above r²SCAN's, whose gap is 3.58 eV with the supercell's settings. These values leave out spin–orbit coupling, which narrows the ground state's gap by 0.46 eV. Unless it is said below, a deep level stays put while those edges move, so its depth changes by that edge's shift.", "The level (+1/−1) takes more than one electron at once (negative U), and there the charge 0 lies 0.20 eV higher.", "At a charge of −1, it has 6 O at 2.52 to 2.60 Å, where Bi had 6 O at 2.26 to 2.56 Å. At a charge of +1, it has 6 O at 2.24 to 2.27 Å, where Bi had 6 O at 2.26 to 2.56 Å.", "These energies put the crystal 27 meV per atom above its competing phases of other formulas, which is within the functional's error, so it is taken as level with them, which narrows the chemical potentials' range or fixes them.", "At a charge of 0 the defect can capture an electron from the conduction-band bottom, which frees 3.27 eV. The atoms then move, by 2.7 amu^½ Å in mass-weighted distance, and give 0.87 eV to phonons, so the emission peaks at 2.40 eV. Of that relaxation, 0.32 eV is the correction for the cell's size, mostly for the ions' polarisation beyond it. The motion and its forces are only those within the cell. By the forces that set off that motion, the phonons' mean energy is 52 meV, and so the Huang–Rhys factor is 17. That makes the band 0.50 eV wide at half its height in the cold, and 0.58 eV at 300 K. The two states' parabolas cross 1.6 eV up, which is the classical barrier to capture without light. Any error in HSE06's gap passes into these energies. This capture is at the level (0/−1), 1.02 eV above the valence-band top and 3.27 eV below the conduction-band bottom. That isn't among the levels above, since the state at a charge of 0 misses being stable by 0.20 eV where it comes nearest. In that state, with one unpaired electron and 68% of the atoms' spin on one Pb and three O, it has 6 O at 2.38 to 2.46 Å, where Bi had 6 O at 2.26 to 2.56 Å. Stiff modes rule the phonons' mean energy, so the Huang–Rhys factor is a lower bound. The electron is taken from its band's edge, though by this method it first traps itself in this crystal, by 0.46 eV, which would lower the zero-phonon line by as much. In our tests in GaN, this method's emission peaks were 0.15 to 0.9 eV too low.", "O₂ is taken as no richer than at 1000 K and 1 bar, and all else is at 0 K. With the Fermi level less than 0.38 eV above the valence-band top, or less than 2.23 eV below the conduction-band bottom, its energy is below zero, so it would form until it had pushed the Fermi level back.", "Another form of this crystal is 2 meV per atom lower, so this one may be unstable to a distortion that this supercell can't hold.", "The remaining notes are on the crystal's structure and ground state.", "Without spin–orbit coupling, a wide gap in r²SCAN of an oxide of Bi is typically within about 10% of the measured edge of absorption."]}, "run_times": {"this_property": ["Our DFT code, r²SCAN single point (10 atoms, 4×4×4 k-mesh): 10 s on 4 vCPUs (Intel Xeon).", "Our DFT code, HSE06 single point with band energies (10 atoms, 50 k-points, bands at 4 k-points): 23 s on 16 vCPUs (AMD EPYC).", "Our DFT code, r²SCAN single point with band energies (10 atoms, 5×5×5 k-mesh, bands at 4 k-points): 6 s on 4 vCPUs (AMD EPYC 9R45).", "Our DFT code, r²SCAN DFPT Γ-point phonons, permittivity and Born charges with their ground state (10 atoms, 4×4×4 k-mesh, further k-points of its own for the field's response): 18 s on 16 vCPUs (AMD EPYC).", "pydefect, finite-size charge corrections, 16 runs: 2 to 3 s each on 4 vCPUs, summing to 36 s.", "Its runs, timed or not, include those on the perfect crystal, and any on an element, but not those behind its hull of competing phases."]}}